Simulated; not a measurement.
{"formula": "EuBiSb", "space_group": "Cmcm", "property": "magnetic ground state among collinear orders", "method": {"name": "r²SCAN+rVV10", "program": "dft", "known_error": "On compounds whose moments are Eu's in our tests, it told rightly whether a magnet has a net moment or is an antiferromagnet in 40 of 65, gave a net moment to 25 of the 51 antiferromagnets, and gave moments to all 6 that have no magnetic order. Its competing phases and elements may have used any of our builds. Put on one zero, their energies agreed within 0.13 meV per atom in nine of ten, but about one magnetic run in fifty ended in another state."}, "notes": ["The moments are spins alone, and a site's is that within a sphere whose radius is about 0.4 of its atom's shortest bond.", "The values with spin–orbit coupling rest on a further run, with no atom moved and the spins started along c. All the others leave it out.", "r²SCAN can make the volume of a compound of divalent Eu 5% too small."], "caution": "Some of these results are doubtful; see the notes after them.", "structure": {"cell": {"a": 4.705, "b": 17.167, "c": 4.443}, "sites": [["Eu", "4c", 0, 0.0991, 0.25], ["Bi", "4c", 0, 0.7454, 0.25], ["Sb", "4c", 0, 0.4402, 0.25]], "relaxed_in": "r²SCAN+rVV10", "starting_structure": "a calculated one, made by putting other elements into a structure from the Materials Project or the Crystallography Open Database and relaxing it with the learned potential PET-OMat"}, "values": {"magnetic_order": "antiferromagnetic", "kind_of_order_is_decided_in_this_method": true, "net_moment_μB_per_formula_unit": 0.0, "site_moments_μB": {"Eu": [6.84, -6.84]}, "with_spin_orbit": {"sizes_of_spin_moments_μB": {"Eu": 6.81}}, "without_it_on_the_same_k_points": {"sizes_of_spin_moments_μB": {"Eu": 6.84}}, "list_of_orders": [{"order": "the ground state's order (spins opposed in none of the Eu–Eu pairs at 4.05 Å, all at 4.74 Å and half at 6.09 Å)", "energy_meV_per_magnetic_atom": -5.6}, {"order": "spins opposed in none of the Eu–Eu pairs at 4.05 Å, none at 4.74 Å and all at 6.09 Å", "energy_meV_per_magnetic_atom": -5.2}, {"order": "spins opposed in all of the Eu–Eu pairs at 4.05 Å, none at 4.74 Å and all at 6.09 Å", "energy_meV_per_magnetic_atom": -2.9}, {"order": "parallel spins", "energy_meV_per_magnetic_atom": 0}]}, "ground_state": {"method": "r²SCAN+rVV10", "program": "dft", "energy_above_hull_meV_per_atom": 0}, "notes_on_the_results": {"notes": ["By their coarse meshes of k-points, the list's energies can be several meV off.", "Spins are parallel out to 4.44 Å, and opposed in all of the Eu–Eu pairs at 4.70 Å and in half at 6.11 Å.", "This is the lowest state found from eight collinear starts. The list's distances and energies, per Eu, are from rougher runs with fewer k-points, on the structure relaxed from parallel spins. With the two compared states relaxed and with the full k-points, this state lies 5.9 meV per Eu below parallel spins. The list leaves out further states, from +2.3 up.", "r²SCAN puts europium's filled 4f states too high, which often closes a gap. In that functional the crystal's electrons nearly fill whole bands, so the real one may well be a semiconductor.", "r²SCAN+rVV10 can choose the wrong magnetic order in a metal."]}}